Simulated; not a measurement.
{"formula": "NdRhO3", "space_group": "Pnma", "property": "band gap under pressure", "method": {"name": "r²SCAN, from cells of slightly less and more volume with the shape and atoms relaxed, at 0 K", "program": "our DFT code", "known_error": "In our tests of r²SCAN on nine mostly stiff crystals without moments, the gap's dE/d ln V was on average 1.0 eV from the measured one and its dE/dP 7 meV per GPa, though a soft crystal's error per GPa can be many times that; none of those tests used our PAW files with 4f in the core."}, "notes": ["With 4f held in the core, the band edges are those of the other electrons, and the real crystal may have a 4f level between them.", "The remaining notes are on the crystal's structure and ground state.", "Nd is calculated as trivalent, with its 4f electrons held in the core, so their moment and levels are left out. Its PAW file is pslibrary's, regenerated with an added f projector that was set by agreement with VASP."], "caution": "The crystal's structure or ground state is in some doubt; see the notes after the results.", "structure": {"cell": {"a": 5.825, "b": 7.792, "c": 5.367}, "sites": [["Nd", "4c", 0.0759, 0.25, 0.4755], ["Rh", "4a", 0, 0, 0], ["O", "4c", 0.4667, 0.25, 0.6086], ["O", "8d", 0.1965, 0.5525, 0.6859]], "relaxed_in": "r²SCAN", "starting_structure": "a measured one from the Crystallography Open Database"}, "values": {"gap_slope_with_pressure_meV_per_GPa": 6.4, "gap_slope_with_log_volume_eV": -1.29, "least_direct_gap_slope_with_log_volume_eV": -1.32, "hydrostatic_bulk_modulus_GPa": 199}, "ground_state": {"method": "r²SCAN", "program": "our DFT code", "energy_above_hull_meV_per_atom": 0, "band_gap_eV": 0.91, "magnetic_order_without_4f_moments": "none"}, "notes_on_the_results": {"notes": ["With 2% less and more volume (steps of 0.02 in ln V), and the shape and atoms relaxed, the pressure changes by +4.16 and −3.82 GPa, which is a bulk modulus of 199 GPa. Each 1% of volume changes a by 0.21%, b by 0.32% and c by 0.48%.", "The r²SCAN gap changes by +26 meV when squeezed and by −25 meV when stretched, so dE/d ln V is −1.29 eV and dE/dP is 6.4 meV per GPa.", "The least direct gap changes by +28 meV when squeezed and by −25 meV when stretched, so its dE/d ln V is −1.32 eV and its dE/dP is 6.6 meV per GPa.", "The remaining notes are on the crystal's structure and ground state.", "In our tests on compounds of Rh, Ir, Pd, Pt or Au with oxygen or a halogen, so narrow a gap in r²SCAN was typically 45 to 65% narrower than HSE06's, which may itself be too wide."]}, "run_times": {"this_property": ["Our DFT code, r²SCAN relaxation in a fixed cell, 6 runs (20 atoms, 160 k-points): from 16 s (2 steps) to 23 s (4 steps) on 16 vCPUs (AMD EPYC), summing to 1.8 min.", "Our DFT code, r²SCAN single point with band energies, 3 runs (20 atoms, 96 k-points): from 9 s (bands at 45 k-points) to 12 s (bands at 44 k-points) on 16 vCPUs (AMD EPYC), summing to 31 s.", "Together these used 38 vCPU-minutes."]}}